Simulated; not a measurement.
{"formula": "CaLaPd2Zn2", "space_group": "P-3m1", "property": "optical response and colour of a metal", "method": {"name": "r²SCAN", "program": "dft", "known_error": "In our tests on 21 metals, its reflectance near 633 nm missed the measured one by 4 percentage points in the median, but by 19 to 28 in copper, TiN and AuAl₂, and in an earlier test by 38 in VN."}, "notes": ["The spectrum is that of independent particles, without local fields or spin–orbit coupling. The free electrons' damping isn't calculated, but taken as 0.1 eV. The transitions between bands are smeared by 0.1 eV, and their lifetimes, which would smooth peaks and dips, are left out.", "A reflectance is a flat surface's at normal incidence, and the colour is that of its mirror reflection in daylight. They and ε are means over polarisations. The film is free-standing and has that mean ε, and the sunlight is AM1.5G. The sphere is far smaller than the wavelength, and a value for a range is a mean over photon energy. The dip is the lowest clear local minimum from 390 to 750 nm, and its place is only rough.", "r²SCAN misplaces the f levels of La, so the transitions from or to them are unreliable.", "The lowest plasmon is taken as the first energy at which ε₁ rises through zero with an ε₂ under 2, or under 5 if that zero is sharp. The strongest peak of energy loss can lie far higher. Over 8 eV ε₁ often grazes zero, so the plasmon can be many eV wide, and another zero could have counted. Its energy hasn't been tested against measurement."], "structure": {"cell": {"a": 4.414, "c": 7.768}, "sites": [["Ca", "1a", 0, 0, 0], ["La", "1b", 0, 0, 0.5], ["Pd", "2d", "1/3", "2/3", 0.2519], ["Zn", "2d", "1/3", "2/3", 0.7646]], "relaxed_in": "r²SCAN", "starting_structure": "a calculated one from the Alexandria database"}, "values": {"unscreened_plasma_energy_of_free_electrons_eV": 4.4, "least_unscreened_plasma_energy_over_polarisations_eV": 3.31, "polarisation_of_plasmon_and_onset": "across c", "lowest_plasmon_eV": 11.2, "interband_onset_eV": null, "reflectance_percent": {"450 nm": 51, "550 nm": 57, "633 nm": 63, "650 nm": 63}, "permittivity_at_633_nm": {"ε1": -7.8, "ε2": 12}, "dip_in_reflectance": {"wavelength_nm": 390, "reflectance_percent": 43}, "interband_ε2": {"0.5 eV": 65, "0.75 eV": 39, "1 eV": 30, "1.25 eV": 25, "1.5 eV": 21, "2 eV": 11, "3 eV": 7.6, "5 eV": 3.8}, "plasmonic_quality_−ε1/ε2_at_633_nm": 0.67, "colour_CIELAB": {"L*": 80, "a*": 3, "b*": 7, "C*": 7}, "sunlight_absorbed_by_an_opaque_piece_percent": 36, "daylight_through_a_10_nm_film_percent": 39, "width_of_hyperbolic_range_eV": 0.0, "absorption_of_a_small_sphere_in_water_um2_per_um3": {"400 to 700 nm": 26, "700 to 1350 nm": 5.5}, "mean_interband_ε2_from_800_to_2500_nm": 33}, "ground_state": {"method": "r²SCAN", "program": "dft", "energy_above_hull_meV_per_atom": 38, "magnetic_order": "none"}, "notes_on_the_results": {"notes": ["The free electrons' plasma energy is 4.40 eV (4.8 across c and 3.3 along c). The plasmon is given for light polarised across c, where the crystal conducts best. With the transitions between bands, the lowest plasmon lies at 11.20 eV, where that polarisation's ε₁ rises through zero and ε₂, with the free electrons' part, is 0.92. By axis, the lowest plasmons are: none under 8 eV across c and 6.59 eV (a zero at 2.20 eV is too damped) along c.", "For light polarised across c, the ε₂ of the transitions between bands is already over 1 at 0.3 eV, the lowest energy that is looked at, so no onset is given. A clear window, in which it stays under 1 just above the plasmon, is looked for only where the plasmon lies under 5 eV.", "At 633 nm, by axis, ε is −12 + 11i across c and −0.40 + 13i along c. Depending on the polarisation, it reflects 70% across c and 47% along c, a contrast of 23 points.", "The absorption of a small sphere of it in water has no strong, clear peak between 0.5 and 5 eV, but rises to 99 μm² per μm³ by 5 eV. The sphere's plasmon needs ε₁ near −3.5 and a small ε₂.", "From 7.45 eV to 7.88 eV, ε₁ is negative for one polarisation and positive for another, and that is the widest of several such stretches. But to count as hyperbolic it has to be larger in size than ε₂ in both, and no such range is 0.05 eV wide. Within that stretch it comes nearest at 7.56 eV, where ε is −0.37 + 2.4i across c and 0.27 + 2.8i along c."]}, "run_times": {"this_property": ["r²SCAN single point with independent-particle optics (6 atoms, 576 k-points, 107 bands, k·p interpolation between the k-points): 62 s on 4 vCPUs (AMD EPYC)."]}}